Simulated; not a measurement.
{"formula": "KPdPuS3", "space_group": "Cmcm", "property": "relaxed structure and formation energy", "method": {"name": "r²SCAN", "program": "dft", "known_error": "On compounds of Pa to Cm in our tests, with or without rVV10, it missed over 50 measured formation enthalpies by 0.07 to 0.08 eV per atom and 147 volumes by 2.2% on average."}, "notes": ["A learned potential took the relaxation's first steps, and DFT finished it. No distortion of lower symmetry was looked for, except any that an order of spins or orbitals brings, so the crystal may be unstable against one.", "The values with spin–orbit coupling rest on a further run, with no atom moved and the spins started along c. All the others leave it out. With Pa to Cm we haven't tested the coupling's effect on the formation energy against measurement, and it can differ much between functionals and between programs.", "The hull is built from a list of measured and predicted phases of these elements, in the same method. Most of those were relaxed by a learned potential and then loosely by DFT, which in a few left the potential's cell as it was.", "In our tests the cohesive energies of 22 transition metals missed by 0.4 eV per atom on average, and a compound carries its elements' errors in proportion.", "In our tests the cohesive energies of Th to Cm missed by up to 1 eV per atom.", "The density takes Pu's mass number as 244.", "A label such as S1 counts that element's sites, in the structure's order.", "Our list of phases has no other structure of this formula, so none was compared.", "A partly filled 5f shell has several states in r²SCAN, and a calculation can end in one that is up to 0.1 eV per atom above the lowest, with another gap and another ranking of the magnetic orders.", "The moments on plutonium are the spins alone, without the orbital moment, which opposes the spin and is usually as large or larger. The real moments on plutonium, and their order, may be quite different, or they may vanish. With five 5f electrons plutonium's real moment is about 1 μB at most, and with six it is zero, so a larger spin here doesn't mean a larger real moment.", "Plutonium has no stable isotope, so this crystal is radioactive.", "r²SCAN can choose the wrong magnetic order, or give one to a crystal that really has none."], "structure": {"cell": {"a": 4.095, "b": 13.646, "c": 10.371}, "sites": [["K", "4c", 0, 0.2623, 0.25], ["Pd", "4c", 0, 0.5476, 0.25], ["Pu", "4a", 0, 0, 0], ["S", "4c", 0, 0.9484, 0.25], ["S", "8f", 0, 0.3746, 0.5435]], "relaxed_in": "r²SCAN", "before_relaxation": {"source": "a calculated one from the Alexandria database", "space_group": "Cmcm", "cell": {"a": 4.006, "b": 14.043, "c": 10.319}, "sites": [["K", "4c", 0, 0.2584, 0.25], ["Pd", "4c", 0, 0.5412, 0.25], ["Pu", "4a", 0, 0, 0], ["S", "4c", 0, 0.9441, 0.25], ["S", "8f", 0, 0.3765, 0.5446]]}}, "values": {"formation_energy_eV_per_atom": -1.407, "energy_above_hull_meV_per_atom": 80, "cohesive_energy_eV_per_atom": 4.25, "band_gap_eV": 0.13, "gap_is_direct": false, "least_direct_gap_eV": 0.28, "density_g_per_cm3": 5.57, "volume_Å3_per_atom": 24.15, "magnetic_order": "antiferromagnetic", "kind_of_order_is_decided_in_this_method": true, "net_moment_μB_per_formula_unit": 0.0, "formation_energy_with_spin_orbit_eV_per_atom": -1.415, "band_gap_with_spin_orbit_eV": 0.13, "dimensions_of_bonding": 3, "is_polar": false, "nearest_neighbours_Å": {"Pd–S": 2.39, "Pu–S": 2.69, "K–S": 3.26}, "neighbours": {"K": "8 S (2 at 3.26, 2 at 3.41 and 4 at 3.50 Å)", "Pd": "4 S (2 at 2.39 and 2 at 2.45 Å) [PdS₄ tetrahedron, angles 104 to 127°]", "Pu": "6 S (2 at 2.69 and 4 at 2.71 Å) [PuS₆ octahedron, angles 82 to 98°]", "S1": "2 Pd at 2.45 Å, 2 Pu at 2.69 Å and 2 K at 3.26 Å", "S2": "1 Pd at 2.39 Å, 2 Pu at 2.71 Å and 3 K (1 at 3.41 and 2 at 3.50 Å)"}, "shortest_distances_of_other_pairs_Å": {"Pd–Pu": 3.37, "K–Pd": 3.57}, "lowest_mixture_of_other_formulas": [{"formula": "KPuS2", "space_group": "R-3m", "share_of_atoms": 0.444, "formation_energy_eV_per_atom": -1.993, "structure_is_by_analogy": true}, {"formula": "K2Pd3PuS6", "space_group": "Fmmm", "share_of_atoms": 0.333, "formation_energy_eV_per_atom": -1.113, "structure_is_by_analogy": true}, {"formula": "Pd3PuS4", "space_group": "Pm-3n", "share_of_atoms": 0.222, "formation_energy_eV_per_atom": -1.032, "structure_is_from": "Alexandria"}], "energy_above_that_mixture_meV_per_atom": 80}, "notes_on_the_results": {"notes": ["Through its 4 S, Pd shares edges with 4 Pu, and corners with 2 Pd (Pd–S–Pd 113°). Through its 6 S, Pu shares edges with 4 Pd and 2 Pu, and corners with 2 Pu (Pu–S–Pu 150°). That count leaves out K.", "The formation energy is relative to bcc K, fcc Pd (ferromagnetic in r²SCAN, unlike the real metal; the moments lower that metal by about 10 meV per Pd atom), distorted δ-Pu (not its usual form, antiferromagnetic in r²SCAN, unlike the real metal) and orthorhombic S₈.", "Its gap is called direct or indirect in the zone of the magnetic cell, which is twice as large as the crystal's primitive cell and folds its bands. r²SCAN puts the filled 5f levels of plutonium too high and the empty ones too low, so the real gap may be much wider than r²SCAN's.", "Spin–orbit coupling changes the gap by at most a third, and on average narrows the direct gaps by under a third of the least one, so the bands are taken not to be inverted by it."]}, "run_times": {"relaxation_and_ground_state": ["The learned potential PET-OMat, first guess at the structure, which DFT may not use (12 atoms): 8 s on 4 vCPUs (AMD EPYC).", "r²SCAN single point, 4 runs (12 atoms, spin-polarised): from 53 s to 1.7 min (both of those: 120 k-points, light settings) on 4 vCPUs (Intel Xeon), summing to 5.8 min.", "r²SCAN single point, 13 runs (spin-polarised): from 34 s (12 atoms, 144 k-points, light settings) to 2.1 min (24 atoms, 72 k-points, light settings) on 16 vCPUs, summing to 16 min.", "r²SCAN relaxation (12 atoms, 144 k-points, spin-polarised, 8 steps): 4.8 min on 16 vCPUs (Intel Xeon).", "r²SCAN single point with band energies, 3 runs (24 atoms, spin-polarised): from 55 s (20 k-points, bands at 11 k-points) to 2.4 min (144 k-points, bands at 64 k-points) on 16 vCPUs (Intel Xeon), summing to 5.1 min.", "r²SCAN+SOC single point with band energies, 2 runs (24 atoms, 20 k-points): 11 min (bands at 11 k-points) and 52 min (with a search for the band edges over many further k-points) on 16 vCPUs (Intel Xeon).", "Together these used 24 vCPU-hours."]}}